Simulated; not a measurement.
{"formula": "YCuO3", "space_group": "P6_3cm", "property": "Bader charges", "method": {"name": "r²SCAN, with Bader's analysis of the density", "program": "our DFT code", "known_error": "In our tests on over 100 crystals, our DFT code's and VASP's mean charges of an element differed by 0.01 e in the median, and by about 0.3 e at most, in perchlorates, where our DFT code's match a calculation with all the electrons."}, "notes": ["Sites are numbered by element in the order of the structure's list, and are given only where an element's atoms differ by 0.05 e or more.", "A Bader charge is not an oxidation state: in a salt it's usually smaller, and in an alloy it also counts how the atoms share the space.", "Our own script averages the atoms' charges, and gives any maximum of the density on a bond between two like atoms of a non-metal or metalloid to those atoms.", "Electrons between the atoms, as in an electride, count as an atom's unless the density has a maximum there."], "caution": "The crystal's structure or ground state is in some doubt; see the notes after the results.", "structure": {"cell": {"a": 6.195, "c": 10.995}, "sites": [["Y", "2a", 0, 0, 0], ["Y", "4b", "1/3", "2/3", 0.0369], ["Cu", "6c", 0.3335, 0, 0.2719], ["O", "2a", 0, 0, 0.2883], ["O", "4b", "1/3", "2/3", 0.259], ["O", "6c", 0.3138, 0, 0.1085], ["O", "6c", 0.3523, 0, 0.4357]], "relaxed_in": "r²SCAN", "starting_structure": "a calculated one from the Alexandria database"}, "values": {"mean_charges_e": {"Y": 2.26, "Cu": 1.3, "O": -1.19}, "charges_of_unlike_sites_e": {"O1": -1.05, "O2": -1.04, "O3": -1.25, "O4": -1.26}, "mean_basin_volumes_Å3": {"Y": 11.9, "Cu": 9.8, "O": 13.1}}, "ground_state": {"method": "r²SCAN", "program": "our DFT code", "energy_above_hull_meV_per_atom": 70, "magnetic_order": "none"}, "notes_on_the_results": {"notes": ["The remaining notes are on the crystal's structure and ground state.", "Another structure of this formula, one from Alexandria in space group Pbcm, lies 62 meV per atom below the crystal.", "The ground state's bands, in r²SCAN, touch or overlap only slightly, and that functional can close a real gap."]}, "run_times": {"this_property": ["Our DFT code, r²SCAN single point with Bader charges (30 atoms, 320 k-points): 23 s on 16 vCPUs (AMD EPYC)."]}}